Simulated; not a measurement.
{"formula": "ZnS", "space_group": "P6_3mc", "property": "point defect", "of": {"defect": "O on S's site"}, "method": {"name": "HSE06 supercell at one k-point, with the atoms relaxed from where r²SCAN left them after a search in PBEsol, and corrected for its size, with r²SCAN's changes of energy in a larger supercell of 96 atoms", "program": "VASP 6.6.1, with our DFT code for the band gap and the permittivities, and pydefect 0.10.1 for the correction", "known_error": "This sort of defect wasn't checked systematically, but donors' levels deeper than 0.1 eV were 0.3 eV from measured ones on average, and anion vacancies' 0.5 eV; those tests had no larger supercell and no relaxation in the hybrid."}, "notes": ["Charges from +2 to −2 were calculated, in a supercell of 48 atoms whose images lie 9.8 Å apart. There, at one mean-value k-point, away from Γ, VASP relaxed 23 defect structures with PBEsol, and then, with r²SCAN, the best at each charge that the defect held. A relaxation stops, often at its first step in the second functional, once it is predicted to gain under 4 meV more in the first or 8 meV in the second, and that gain is counted. One that runs out of steps may have up to 50 meV left. The size correction (after Kumagai and Oba) uses a static permittivity of 8.2 to 8.8 by axis.", "An electron that might trap itself beside it wasn't sought. Only the nearest neighbours are listed, so longer bonds may be left out.", "The remaining notes are on the crystal's structure and ground state.", "The gap in r²SCAN is typically 20 to 30% too narrow, by our tests."], "caution": "Some of these results are doubtful; see the notes after them.", "structure": {"cell": {"a": 3.806, "c": 6.245}, "sites": [["Zn", "2b", "1/3", "2/3", 0], ["S", "2b", "1/3", "2/3", 0.3743]], "relaxed_in": "r²SCAN", "starting_structure": "a measured one from the Crystallography Open Database"}, "values": {"host_band_gap_eV": 3.44, "stable_charges": [0], "transition_levels": []}, "ground_state": {"method": "r²SCAN", "program": "our DFT code", "energy_above_hull_meV_per_atom": 0, "magnetic_order": "none"}, "notes_on_the_results": {"notes": ["VASP then relaxed the perfect cell and four of the defect's structures in HSE06, on the same lattice. The perfect cell's atoms hardly moved. The valence-band top is the perfect cell's highest level, moved by r²SCAN's step from its k-point to the true top, and the gap of 3.4 eV is HSE06's by our DFT code.", "With r²SCAN, VASP also relaxed the states that are stable or nearly so in a larger supercell, of 96 atoms whose images lie 12.5 Å apart, and corrected them likewise. That changed their energies by −0.02 eV at 0, −0.08 eV at −1 and +0.09 eV at −2. HSE06 wasn't run in that cell, and its energies at those charges are given the same changes.", "The defect is neutral at every Fermi level, with no level found in the gap. No positive state was found to be stable in the gap. No negative state was found to be stable in the gap (though the crossing (0/−1) lies only 0.24 eV inside the conduction band).", "Counting from the valence-band top, the study from r²SCAN's energies, in the same gap, has no level in the gap.", "At a charge of 0, it has 4 Zn at 2.07 Å, where S had 4 Zn at 2.33 Å.", "At a charge of −2 it can rearrange, but the best such structure that was found misses being stable by 0.55 eV where it comes nearest: it has 4 Zn at 1.96 to 2.14 Å, where S had 4 Zn at 2.33 Å (of which 1 Zn is now 3.34 Å away), and lies 1.2 Å off the site, and one Zn atom has moved 1.1 Å towards the defect's site.", "The defect's own relaxation in HSE06 gained 0.01 eV at +2, 0.00 eV at 0, 0.00 eV at −1 and 0.01 eV at −2.", "HSE06 often makes so wide a gap too narrow, by a few tenths of an eV or, in the widest, by over 2 eV, so levels may lie further from one edge or both than is given, and one just inside the true gap may be missed.", "Another form of this crystal is 3 meV per atom lower, so this one may be unstable to a distortion that this supercell can't hold."]}, "run_times": {"this_property": ["Our DFT code, r²SCAN single point (4 atoms, 144 k-points): 4 s on 4 vCPUs (Intel Xeon 6975P-C).", "Our DFT code, HSE06 single point (4 atoms, 144 k-points): 5 s on 16 vCPUs (AMD EPYC).", "Our DFT code, r²SCAN single point with band energies (4 atoms, 320 k-points, bands at 4 k-points): 2 s on 4 vCPUs (AMD EPYC 9R45).", "Our DFT code, r²SCAN DFPT Γ-point phonons, permittivity and Born charges with their ground state (4 atoms, 245 k-points, further k-points of its own for the field's response): 39 s on 4 vCPUs (Intel Xeon Platinum 8488C).", "pydefect, finite-size charge corrections, 26 runs: 2 to 3 s each on 4 vCPUs (AMD EPYC), summing to 71 s.", "Its runs, timed or not, include those on the perfect crystal, and the semilocal search for the defect's structures."]}}